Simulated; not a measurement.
{"title": "A matched pair for the selective deposition of Mo: Mo(CO)₆, with iPrOH as the inhibitor, on Mo(110) and on Si₃N₄", "precursor": "Mo(CO)₆ [hexacarbonylmolybdenum]", "inhibitor": "iPrOH [isopropanol]", "co-reactant": "H₂ [hydrogen]", "series": ["Selective deposition: Mo(CO)₆ [hexacarbonylmolybdenum], after each inhibitor, on two surfaces. The first is bare Mo(110), and the second is amorphous Si₃N₄ with 4.3 NH₂ and 4.3 NH per nm²"], "method": "Plane-wave PAW DFT, on periodic slabs. Learned potentials quenched any glass and proposed the poses and paths, and r²SCAN+rVV10 refined the lowest, so it gives the structures, bond lengths and charges. The other functionals' energies are single points on those structures, with hybrids only where the slab has a gap. A lower pose or path may exist, and only a few sorts of first reaction were searched. On a layer those were up to three sorts at what is left of the surface, and one attack on the inhibitor.", "known_errors": "Such calculations failed our test of whether they predict a measured selectivity. A kinetic rule, which we fixed beforehand, turned their energies into a call of growth on one surface, on the other, or with no selectivity. It was right for 22 of 50 published cases (44%), where always saying “no selectivity” is right for 25. Of the 25 selective cases it got 6 and had 3 backwards, and it called 9 of the other 25 selective. Where all the functionals agreed it was right for 19 of 38. On 24 further cases it got 11, as does that same guess. This tests the slabs, the energies and that rule together, and says nothing of any one energy's accuracy. The simpler comparisons of rates that are given here weren't tested themselves, and neither they nor the methods' agreement should be read as a forecast of whether or where a film grows. Each surface is one small, ideal patch, which is taken to stay as it is. A rate is that of the most reactive site that was found, however scarce, so a face with few such sites can seem as reactive as one with many. Steps, grain boundaries, dirt, later reactions, the precursor's decomposition in the gas and the growth of nuclei are left out, so a ratio of first steps' rates isn't a film's selectivity. This method's transition states missed our check against measurements: r²SCAN+rVV10 put 18 of 19, mostly of small molecules on silicon and metals, lower against the gas than experiments do, and was off by 0.38 eV on average (76% of their mean size, or 3.7 decades in a rate at 250 °C), and rev-vdW-DF2 by 0.30 eV (59%). A second check judged r²SCAN+rVV10's mean errors by pass marks that we fixed beforehand. Its measurements are mostly of small molecules, and its desorptions mostly of weakly bound ones, near 200 K. The 55 free-energy barriers to desorption from metals were 22% off, mostly too high, which passes, but is no better than guessing one value for all (rev-vdW-DF2 was 30% off, mostly too low, and misses). Without Au and Ag r²SCAN+rVV10's error is 32%, which would miss. The 31 on bare oxides and graphite were 18% off, which passes (rev-vdW-DF2 was 29% off, and misses). The 20 prefactors of desorption were 1.5 decades off, mostly too high, which only just passes, but is no better than guessing one value for all. The 16 free-energy barriers to a first reaction on metals were 26% off, mostly too low, which misses (rev-vdW-DF2 was 26% off, mostly too low, and misses). The 14 free-energy barriers to a layer's decomposition on metals were 51% off, mostly too high, which misses, and is no better than guessing one value for all (rev-vdW-DF2 was 50% off, and misses). The worst was four times too high, in a perfect layer that left its fragments no free site, and 3 more layers gave no value. The 10 chances that a precursor reacts at a collision were 4.2 decades off, too high in 8, which misses, and is no better than guessing one value for all (rev-vdW-DF2 was 4.0 decades off, too high in 8, and misses). About half of those references are our estimates from the dose that saturates a face, whereas the calculation is for its best site. The 12 chances that H₂ or CH₄ reacts at a collision with a metal were 1.6 decades off, too high in 12, which passes (rev-vdW-DF2 was 1.0 decades off, too high in 10, and passes). The 43 full layers' densities were 27% off, which misses. On metals the outcome was right for 42 of 43 molecules that react on heating, and 18 of 27 that leave whole, which misses. Another 5 of its slowest cases hadn't ended. No rate was checked for a precursor of Mo, Ru or Hf, on a native oxide, or for any precursor on a layer. The Si₃N₄ slab isn't in its lowest form. The values here count from the slab as it was prepared, unless they say otherwise.", "definitions": "Energies are electronic ones, in eV, with no zero-point term. A binding energy, a top and a reaction energy count from the surface and the molecule apart, and are negative where they lie lower. A reaction's top is its highest saddle, or what stands in for one, and its products may lie higher still. Its barrier is that top above the whole molecule's bound state, as it's given. No barrier was searched between that state and the gas or a path's start, so the desorption barrier is taken as the binding's size. A reaction's values are those of the site where its path was followed, and its product may lie lower at another. A table of the fastest reaction's rates takes each method's own fastest at each temperature. But on a layer each reaction's way in from the gas was followed too, and gives the top where it's the harder step. A layer's loss counts from the intact layer, with any co-reactant apart. It's that of one of the better-held molecules, so a weaker one may go sooner, and the last ones later. A method that has no value for it is given r²SCAN+rVV10's in the fates. Those and the uptakes are a freshly dosed layer's, before any co-reactant. A star marks what is bound to the surface, and ·H a molecule or ligand that has taken up a hydrogen.", "rates": {"about": "Rates are by transition-state theory, from each named method's energies on r²SCAN+rVV10's structures, with a value for each temperature. The spread is the range of the methods' logarithms. rev-vdW-DF2 and optB88-vdW are close kin, so their agreement shows little. Gases are ideal, with their translation, rigid rotation, symmetry number and spin. Calculated vibrations are r²SCAN+rVV10's harmonic ones, of the whole molecule and of the surface's light atoms that it engages. A small imaginary one counts as real, and any under 50 cm⁻¹ is raised to that. Estimated vibrations come from a rule of ours, which turns a gas's rigid motions into soft vibrations and is fitted to calculated ones, so their prefactors are only typical ones. On 919 calculated states, most of them outside that fit, it misses the free energy's thermal part by 12% on average (about 13-fold in a rate at 280 °C), and by far more with bulky ligands, so it's shifted to match a like calculated state where there is one. For a bulky precursor that is bonded or reacting on an insulator's layer, that shift instead comes from fits of ours to how tightly its structure is held, made on about 4,000 calculated states. With each face left out in turn, they miss those states' thermal part by 5% on average (about threefold in a rate at 250 °C). They're less sure in the most crowded states, and at a top that is no saddle. On a conductor's layer the same fits are used, and are less sure, since they were made on insulators. They're corrected there by half of their mean miss on the clean face, for that precursor or else for others. Every site is taken to cover 0.2 nm², to match the calculated one, to ignore its neighbours and to trap each molecule that strikes it while it's empty. Desorption follows from that by detailed balance. “At once” marks a constant over kT/h, about 10¹³ s⁻¹, where this theory fails and no spread is given. A reaction's rate is how fast an unreacted site is converted for good, if that were its only reaction. A product can fall back until its by-product leaves, or until a further step uses it up, which is assumed to take a second. Only the time that a site spends unreacted is counted, so a rate can exceed that step's. A reaction with no barrier, whose product lies below the bound molecule, is taken straight from the gas, with no wait as that molecule, so its rate is an upper limit. A layer's group that leaves as a molecule counts as lost only once it's in the gas. An H atom that splits off an arriving molecule on a metal is assumed not to return. The rate includes the wait for a molecule, so it can't exceed the collisions, and methods that all reach that limit may still differ on the barrier. Tunnelling, other conformers and a weakly bound molecule's free gliding are left out, so the spread isn't the whole error. These are single steps on an ideal face, and not rates of growth.", "celsius": [150, 250, 350], "pressures_Pa": {"precursor": 10, "inhibitor": 100, "co-reactant": 100}}, "surfaces": {"Mo(110)": {"is": "bare Mo(110)", "work_function_eV": {"r²SCAN+rVV10": 4.74}}, "Si₃N₄": {"is": "amorphous Si₃N₄ with 4.3 NH₂ and 4.3 NH per nm²", "note": "This is one patch of 1.2 nm² of one glass, whose sites differ from each other and from other patches'. Its top has tetrahedra that share an edge, which may be unusually reactive.", "slab's_band_edges_from_the_vacuum_eV": {"r²SCAN+rVV10": {"highest_filled": -4.53, "lowest_empty": -0.76}, "HSE06-D3(BJ)": {"highest_filled": -5.15, "lowest_empty": -0.75}}}}, "precursor_on_the_clean_surfaces": {"Mo(110)": {"cell": "1.12 nm², 64 atoms before the gas, 3×3 k-points and 540 eV", "doubts": ["Some of these results are doubtful; see the notes after them."], "whole_molecule": {"held_by": "9 bonds between its C and the face's Mo, 4 bonds between its Mo and the face's Mo and 5 bonds between its O and the face's Mo", "shortest_distances_Å": {"its C to the face's Mo": 2.02, "its Mo to the face's Mo": 2.69, "its O to the face's Mo": 2.12}, "its_most_stretched_bond": "Mo–C, by 22%", "bader_charge_of_the_bound_molecule_e": -3.18, "binding_energy_eV": {"r²SCAN+rVV10": -5.35, "rev-vdW-DF2": -4.77, "optB88-vdW": -4.51, "spread": "0.84 eV (16%)"}, "vibrations": "calculated", "desorption": {"log10_prefactor_per_second_at_250_C": 20.0, "log10_rate_constant_per_second": {"r²SCAN+rVV10": [-44.3, -32.0, -23.7], "rev-vdW-DF2": [-37.4, -26.4, -19.0], "optB88-vdW": [-34.3, -23.9, -16.9], "spread": [10.0, 8.1, 6.8]}}}, "fastest_reaction_by_r²SCAN+rVV10_at_250_C": {"equation": "Mo(CO)₆ → Mo(CO)₅* + CO*", "doubts": ["Some of these results are doubtful; see the notes after them."], "sort": "scission of its Mo–CO bond", "lengths_at_its_top_Å": {"Mo–C, parting": 2.7}, "bader_charge_of_the_gas's_atoms_at_its_end_e": -3.06, "reaction_energy_eV": {"r²SCAN+rVV10": -5.92, "rev-vdW-DF2": -5.3, "optB88-vdW": -5.03, "spread": "0.89 eV (15%)"}, "vibrations": "calculated", "log10_prefactor_per_second_at_250_C": 12.5, "notes_on_the_results": {"doubts": ["One of its bonds parts where no saddle was located, so its saddle is that of another stage.", "Its reaction energy is that of a lower form of the product, to which no way was calculated."]}}, "notes_on_the_results": {"doubts": ["The bound molecule has a bond far longer than in the gas (Mo–C, by 22%), so it's only loosely called whole."]}}, "Si₃N₄": {"whole_molecule": {"held_by": "1 hydrogen bond between its O and the face's H", "shortest_distances_Å": {"its O to the face's H": 2.25}, "bader_charge_of_the_bound_molecule_e": -0.04, "binding_energy_eV": {"r²SCAN+rVV10": -0.55, "rev-vdW-DF2": -0.41, "optB88-vdW": -0.62, "HSE06-D3(BJ)": -0.67, "ωB97M-V": -0.6, "spread": "0.26 eV (47%)"}, "vibrations": "calculated", "desorption": {"log10_prefactor_per_second_at_250_C": 16.8, "log10_rate_constant_per_second": {"r²SCAN+rVV10": [11.6, 12.6, "at once"], "rev-vdW-DF2": ["at once", "at once", "at once"], "optB88-vdW": [10.7, 11.9, 12.7], "HSE06-D3(BJ)": [10.1, 11.4, 12.3], "ωB97M-V": [10.9, 12.1, 12.8]}}}, "fastest_reaction_by_r²SCAN+rVV10_at_250_C": {"equation": "Mo(CO)₆ → Mo(CO)₅* + CO", "sort": "loss of its CO to the gas", "lengths_at_its_top_Å": {"Mo–C, parting": 2.66, "Mo–N, forming": 2.89}, "reaction_energy_with_the_by_product_in_the_gas_eV": {"r²SCAN+rVV10": -0.04, "rev-vdW-DF2": 0.04, "optB88-vdW": -0.15, "HSE06-D3(BJ)": -0.2, "ωB97M-V": -0.19, "spread": "0.24 eV"}, "desorption_barrier_of_the_by_product_eV": {"r²SCAN+rVV10": 0.32, "rev-vdW-DF2": 0.29, "optB88-vdW": 0.37, "HSE06-D3(BJ)": 0.35, "ωB97M-V": 0.32, "spread": "0.08 eV (25%)"}, "vibrations": "calculated", "log10_prefactor_per_second_at_250_C": 12.6}, "other_reactions": [{"equation": "Mo(CO)₆ → MoC₆O₆(NH₂)*, with what it took from the face in brackets", "doubts": ["Some of these results are doubtful; see the notes after them."], "r²SCAN+rVV10": {"reaction_energy_eV": -0.6}, "notes_on_the_results": {"doubts": ["Its reaction energy is that of a lower form of the product, to which no way was calculated."]}}]}}, "inhibitor_on_the_clean_surfaces": {"Mo(110)": {"cell": "1.12 nm², 64 atoms before the gas, 3×3 k-points and 540 eV", "whole_molecule": {"held_by": "2 bonds between its O and the face's Mo", "shortest_distances_Å": {"its O to the face's Mo": 2.34}, "its_most_stretched_bond": "C–O, by 4%", "bader_charge_of_the_bound_molecule_e": -0.05, "binding_energy_eV": {"r²SCAN+rVV10": -1.21, "rev-vdW-DF2": -1.03, "optB88-vdW": -1.08, "spread": "0.18 eV (15%)"}, "vibrations": "calculated", "desorption": {"log10_prefactor_per_second_at_250_C": 16.8, "log10_rate_constant_per_second": {"r²SCAN+rVV10": [3.5, 6.1, 7.8], "rev-vdW-DF2": [5.6, 7.8, 9.2], "optB88-vdW": [5.0, 7.3, 8.8], "spread": [2.1, 1.7, 1.4]}}}, "fastest_reaction_by_r²SCAN+rVV10_at_250_C": {"equation": "iPrOH → OiPr* + H*, by O–H scission", "sort": "scission of its O–H bond", "lengths_at_its_top_Å": {"O–H, parting": 1.18}, "bader_charge_of_the_gas's_atoms_at_its_end_e": -1.14, "vibrations": "calculated", "log10_prefactor_per_second_at_250_C": 13.0}, "other_reactions": [{"equation": "iPrOH → C₃H₇O* + H*, by C–H scission", "doubts": ["Some of these results are doubtful; see the notes after them."], "notes_on_the_results": {"doubts": ["Its reaction energy is that of a lower form of the product, to which no way was calculated."]}}]}, "Si₃N₄": {"whole_molecule": {"held_by": "1 hydrogen bond between its H and the face's N and 2 hydrogen bonds between its O and the face's H", "shortest_distances_Å": {"its H to the face's N": 1.92, "its O to the face's H": 1.97}, "bader_charge_of_the_bound_molecule_e": -0.03, "binding_energy_eV": {"r²SCAN+rVV10": -0.91, "rev-vdW-DF2": -0.84, "optB88-vdW": -0.95, "HSE06-D3(BJ)": -0.92, "ωB97M-V": -0.89, "spread": "0.11 eV (12%)"}, "vibrations": "calculated", "desorption": {"log10_prefactor_per_second_at_250_C": 16.9, "log10_rate_constant_per_second": {"r²SCAN+rVV10": [7.3, 9.1, 10.3], "rev-vdW-DF2": [8.0, 9.7, 10.9], "optB88-vdW": [6.8, 8.7, 10.0], "HSE06-D3(BJ)": [7.2, 9.0, 10.3], "ωB97M-V": [7.5, 9.3, 10.5], "spread": [1.2, 1.0, 0.9]}}}, "fastest_reaction_by_r²SCAN+rVV10_at_250_C": {"equation": "iPrOH → OiPr* + H*, by O–H scission, opening one of the face's Si–N bonds", "sort": "scission of its O–H bond", "lengths_at_its_top_Å": {"O–H, parting": 1.78, "N–Si, parting": 1.91, "H–N, forming": 1.03, "O–Si, forming": 2.4}, "bader_charge_of_the_gas's_atoms_at_its_end_e": -0.5, "vibrations": "calculated", "log10_prefactor_per_second_at_250_C": 11.7}, "other_reactions": [{"equation": "NH₂* + iPrOH → OiPr* + NH₃", "r²SCAN+rVV10": {"reaction_energy_with_the_by_product_in_the_gas_eV": -0.72}}]}}, "inhibitor_layers": {"Mo(110)": {"form": "a layer of C₃H₇O from iPrOH, held by O–Mo bonds (iPrOH → C₃H₇O* + ½ H₂)", "height_Å": 4.6, "bonds_to_the_face": {"O–Mo": {"for_each_molecule": 3.0, "mean_Å": 2.21}}, "share_of_the_face_hidden_from_above": 0.89, "widest_opening_from_above_Å": 1.2, "widest_opening_with_one_missing_Å": 3.2, "energy_of_adding_the_first_eV": {"r²SCAN+rVV10": -2.12, "rev-vdW-DF2": -1.96, "optB88-vdW": -2.04, "spread": "0.16 eV (8%)"}, "loss_by_heat": {"doubts": ["Some of these results are doubtful; see the notes after them."], "vibrations": "calculated and estimated", "log10_rate_of_crossing_its_top_per_molecule_per_second": {"r²SCAN+rVV10": [4.1, 5.9, 7.1], "rev-vdW-DF2": [5.7, 7.2, 8.2], "optB88-vdW": [5.9, 7.3, 8.3], "spread": [1.8, 1.4, 1.2]}, "notes_on_the_results": {"doubts": ["By r²SCAN+rVV10 at 250 °C its product mostly falls back, so its rate of crossing is an upper limit on its decomposing by this path.", "In C₃H₇O* → C₃H₇* + O* nothing was followed to the gas. Its products lie where the path ended, which may be far above their lowest places. So the molecule may decompose nearly as fast as it crosses that top.", "The layer is crowded, in that its weakest molecule gains 0.5 eV less than a lone one in r²SCAN+rVV10. Any one molecule's loss can relieve that, so a fast loss may only thin the layer."]}}, "loss_by_H₂": {"equation": "C₃H₇O* + H₂ → iPrOH + H*", "doubts": ["Some of these results are doubtful; see the notes after them."], "reaction_energy_with_the_by_product_in_the_gas_eV": {"r²SCAN+rVV10": 0.77, "rev-vdW-DF2": 0.72, "optB88-vdW": 0.93, "spread": "0.21 eV (27%)"}, "vibrations": "calculated", "log10_rate_per_molecule_per_second": {"r²SCAN+rVV10": [-11.3, -6.4, -3.1], "rev-vdW-DF2": [-9.2, -4.9, -1.9], "optB88-vdW": [-9.8, -5.2, -2.2], "spread": [2.1, 1.5, 1.2]}, "notes_on_the_results": {"doubts": ["Its path passes through a minimum at -1.63 eV in r²SCAN+rVV10, and its rate includes the wait there, with another state's vibrations standing in for that minimum's.", "One of its bonds parts where no saddle was located, so its saddle is that of another stage.", "The layer is crowded, in that its weakest molecule gains 0.5 eV less than a lone one in r²SCAN+rVV10. Any one molecule's loss can relieve that, so a fast loss may only thin the layer."]}}}, "Si₃N₄": {"form": "a layer of C₃H₇O and H from iPrOH, held by O–Si bonds, in which each molecule has opened one of the face's own bonds (iPrOH → C₃H₇O* + H*)", "doubts": ["Some of these results are doubtful; see the notes after them."], "molecules_in_the_cell": 2, "molecules_per_nm2": 1.7, "height_Å": 3.8, "bonds_to_the_face": {"O–Si": {"for_each_molecule": 1.0, "mean_Å": 1.65}}, "share_of_the_face_hidden_from_above": 0.41, "widest_opening_from_above_Å": 6.1, "widest_opening_with_one_missing_Å": 8.3, "face's_protons_left_in_the_cell": {"N–H": 17}, "energy_of_adding_the_first_eV": {"r²SCAN+rVV10": -1.88, "rev-vdW-DF2": -1.7, "optB88-vdW": -1.87, "HSE06-D3(BJ)": -1.83, "ωB97M-V": -1.88, "spread": "0.18 eV (10%)"}, "notes_on_the_results": {"doubts": ["By r²SCAN+rVV10 this form wouldn't be taken up in 100 s at 100 Pa and then stay for a second, between 100 and 300 °C, so the layer may not form.", "The layer that we call full hides 41% of the face, not counting the face's own groups, and has an opening 6.1 Å wide. One more molecule can be added, and only our criterion on its energy stops the layer there."]}}}, "precursor_on_a_full_layer": {"Mo(110)": {"note": "These take the layer as given, though r²SCAN+rVV10 doesn't show it to stay at 150 or 250 or 350 °C.", "cell": "1.54 nm², with 154 atoms in the slab and its layer, 2×2 k-points and a cutoff of 540 eV", "whole_molecule": {"held_by": "no bond or hydrogen bond, going by distances", "shortest_distances_Å": {"its O to the face's Mo": 3.57}, "height_of_its_Mo_above_the_undisturbed_layer's_highest_heavy_atom_Å": 2.9, "bader_charge_of_the_bound_molecule_e": -0.14, "binding_energy_eV": {"r²SCAN+rVV10": -0.36, "rev-vdW-DF2": -0.25, "optB88-vdW": -0.51, "spread": "0.26 eV (72%)"}, "vibrations": "estimated", "desorption": {"log10_rate_constant_per_second": {"r²SCAN+rVV10": ["at once", "at once", "at once"], "rev-vdW-DF2": ["at once", "at once", "at once"], "optB88-vdW": [11.7, 12.6, "at once"]}}}, "reactions": "No attack on the inhibitor was searched, since none of the usual sorts suits it and this precursor. The products of scission of its Mo–CO bond didn't keep their bonds as DFT relaxed them."}, "Si₃N₄": "It wasn't calculated, since this layer isn't shown to stay at any of these temperatures, by any of the methods."}, "precursor_on_a_layer_with_one_molecule_missing": {"Mo(110)": {"note": "These take the layer as given, though r²SCAN+rVV10 doesn't show it to stay at 150 or 250 or 350 °C.", "cell": "1.54 nm², with 143 atoms in the slab and its layer, 2×2 k-points and a cutoff of 540 eV", "not_searched": ["No further reaction was searched, since in the learned potential the precursor reacts freely with the face itself."], "whole_molecule": {"held_by": "bonding of its O to the face's Mo", "shortest_distances_Å": {"its O to the face's Mo": 2.32}, "height_of_its_Mo_above_the_undisturbed_layer's_highest_heavy_atom_Å": 2.0, "bader_charge_of_the_bound_molecule_e": -0.28, "binding_energy_eV": {"r²SCAN+rVV10": -0.54, "rev-vdW-DF2": -0.38, "optB88-vdW": -0.63, "spread": "0.25 eV (46%)"}, "vibrations": "estimated", "desorption": {"log10_prefactor_per_second_at_250_C": 17.0, "log10_rate_constant_per_second": {"r²SCAN+rVV10": [10.9, 12.1, 12.9], "rev-vdW-DF2": [12.8, "at once", "at once"], "optB88-vdW": [9.9, 11.2, 12.2], "spread": [2.9, null, null]}}}, "other_reactions": [{"equation": "Mo(CO)₆ → its products* (Mo–C parted)", "doubts": ["Some of these results are doubtful; see the notes after them."], "r²SCAN+rVV10": {"reaction_energy_eV": -4.78}, "notes_on_the_results": {"doubts": ["No barrier was found.", "That nothing hinders its way from the gas is the learned potential's finding alone.", "The search moved inhibitors by up to 1.8 Å across the face, and the energies include that. No barrier to those moves was calculated, so the layer may block more than this shows."]}}]}, "Si₃N₄": "It wasn't calculated, since this layer isn't shown to stay at any of these temperatures, by any of the methods."}, "comparison": {"about": "These are calculated steps on ideal slabs, and no forecast of whether or where a film grows, even where the methods agree. A rule that we built on such steps called 22 of 50 published cases of selective deposition rightly (44%), where always saying “no selectivity” gets 25. What follows comes from the same states as the rates above. The precursor's uptake is how often an empty site gains it for at least a second. Where the bound molecule stays that long, every collision is assumed to count, less any that a calculated saddle before that state turns back. Otherwise it's the collisions times the chance of its likeliest reaction that leaves its central atom there. It has a range where a product can fall back or carry that atom off, or where the whole molecule, if it ignored its neighbours, would fill most sites but leaves within a second, as the further step that uses that state up takes a second or no time. Where r²SCAN+rVV10 has a by-product leave within that second, its calculated exit is the further step, and gives no range. By our own criterion the inhibitor stays where a lone molecule takes the layer's form within 100 s at 100 Pa, and then can't return to the gas within a second. A form that loses an H to a metal, or an acidic one to a bare metallic nitride's N or a metal's adsorbed O (whose hop to the metal is assumed), stays instead unless it's over 0.2 eV uphill in free energy, with that H adsorbed or gone as H₂ at 0.1 Pa, and always where we lack the H's energy. The layer is then taken to be complete, unless heat removes one of its molecules, or takes one over the top of a scission on a metal (other than a β hydrogen's), within a second, which may only thin it, and the precursor then has no rate. Nor has it where a form that wouldn't last crosses such a top, or loses one of two fragments other than H, sooner than it returns to the gas. Otherwise, where no form stays the surface is taken to be clean, though a few molecules may still break there, and where only another form does, whose layer wasn't calculated, the precursor has no rate. A layer is full by our own cut-off on what a further molecule gains, and a missing molecule's site is as it was before the inhibitor came. Further bonds, cross-links and reactions of a molecule's leftover ligands are left out, and only a few sorts of loss were searched. A form that has given off a by-product is assumed not to return, though on a hydroxylated oxide it might, by taking a neighbouring OH's proton.", "the_inhibitor's_fate": {"Mo(110)": {"r²SCAN+rVV10": ["thins or decomposes", "thins or decomposes", "thins or decomposes"], "rev-vdW-DF2": ["thins or decomposes", "thins or decomposes", "thins or decomposes"], "optB88-vdW": ["thins or decomposes", "thins or decomposes", "thins or decomposes"]}, "Si₃N₄": {"r²SCAN+rVV10": ["doesn't stay by the paths that were found", "doesn't stay by the paths that were found", "doesn't stay by the paths that were found"], "rev-vdW-DF2": ["doesn't stay by the paths that were found", "doesn't stay by the paths that were found", "doesn't stay by the paths that were found"], "optB88-vdW": ["doesn't stay by the paths that were found", "doesn't stay by the paths that were found", "doesn't stay by the paths that were found"], "HSE06-D3(BJ)": ["doesn't stay by the paths that were found", "doesn't stay by the paths that were found", "doesn't stay by the paths that were found"], "ωB97M-V": ["doesn't stay by the paths that were found", "doesn't stay by the paths that were found", "doesn't stay by the paths that were found"]}}, "log10_of_the_precursor's_uptake_on_Mo(110)_over_that_on_Si₃N₄": {"without the inhibitor": {"r²SCAN+rVV10": [11.8, 10.3, 9.3], "rev-vdW-DF2": [13.2, 11.5, 10.3], "optB88-vdW": [10.4, 9.2, 8.4], "spread": [2.8, 2.3, 1.9]}}, "at_250_C": {"without the inhibitor": "By r²SCAN+rVV10, on Mo(110) the precursor binds by 5.4 eV and stays, and is assumed to be taken up at every collision, which is an upper limit, as any barrier on its way in is left out. On Mo(110) its bound state already has a bond far longer than in the gas, and so is partly reacted. On Si₃N₄ the precursor is taken up by reacting (Mo(CO)₆ → Mo(CO)₅* + CO), at about 10^-6 s⁻¹. Its calculated uptake is at least tenfold faster on Mo(110) by all 3 methods."}}, "run_times": {"about": "Measured hours of all the calculations that this pair draws on, most of which other records share. A card is a GPU.", "programs": ["dft", "dft", "PET-MAD-S 1.6.0", "simple-dftd3 1.7"], "r²SCAN+rVV10": {"core_hours": 1746.9}, "rev-vdW-DF2": {"core_hours": 283.03}, "optB88-vdW": {"core_hours": 207.5}, "HSE06-D3(BJ)": {"core_hours": 4.87, "card_hours": 0.09}, "ωB97M-V": {"core_hours": 11.03, "card_hours": 0.15}, "searches, and other runs": {"core_hours": 560.47, "card_hours": 0.2}}}